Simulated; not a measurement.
{"formula": "Mg(H2SO4)2(HSO4)2", "space_group": "P2_1/c", "property": "Bader charges", "method": {"name": "r²SCAN+rVV10, with Bader's analysis of the density", "program": "our DFT code", "known_error": "In our tests on over 100 crystals, our DFT code's and VASP's mean charges of an element differed by 0.01 e in the median, and by about 0.3 e at most, in perchlorates, where our DFT code's match a calculation with all the electrons."}, "notes": ["Sites are numbered by element in the order of the structure's list, and are given only where an element's atoms differ by 0.05 e or more.", "A Bader charge is not an oxidation state: in a salt it's usually smaller, and in an alloy it also counts how the atoms share the space.", "Our own script averages the atoms' charges, and gives any maximum of the density on a bond between two like atoms of a non-metal or metalloid to those atoms.", "The remaining notes are on the crystal's structure and ground state.", "The gap in r²SCAN+rVV10 is typically 20 to 30% too narrow, by our tests."], "structure": {"cell": {"a": 5.053, "b": 15.201, "c": 7.694, "beta": 104.6}, "sites": [["Mg", "2a", 0, 0, 0], ["H", "4e", 0.1728, 0.2316, 0.7984], ["H", "4e", 0.2797, 0.5246, 0.0901], ["H", "4e", 0.4403, 0.7384, 0.8597], ["S", "4e", 0.1345, 0.6664, 0.2486], ["S", "4e", 0.4195, 0.085, 0.7594], ["O", "4e", 0.0218, 0.1075, 0.1696], ["O", "4e", 0.0531, 0.2354, 0.3649], ["O", "4e", 0.2893, 0.6286, 0.1339], ["O", "4e", 0.2881, 0.0578, 0.8976], ["O", "4e", 0.2741, 0.0411, 0.5787], ["O", "4e", 0.2922, 0.5623, 0.6989], ["O", "4e", 0.3228, 0.7168, 0.4044], ["O", "4e", 0.3744, 0.1794, 0.7185]], "relaxed_in": "r²SCAN+rVV10", "starting_structure": "a calculated one from the Materials Project"}, "values": {"mean_charges_e": {"Mg": 1.8, "H": 0.68, "S": 4.09, "O": -1.39}, "charges_of_unlike_sites_e": {"O1": -1.44, "O2": -1.33, "O3": -1.39, "O4": -1.46, "O5": -1.32, "O6": -1.45, "O7": -1.33, "O8": -1.4}, "mean_basin_volumes_Å3": {"Mg": 4.6, "H": 1.3, "S": 3.5, "O": 16.2}}, "ground_state": {"method": "r²SCAN+rVV10", "program": "our DFT code", "energy_above_hull_meV_per_atom": 0, "magnetic_order": "none"}, "run_times": {"this_property": ["Our DFT code, r²SCAN+rVV10 single point with Bader charges (54 atoms, 72 k-points): 39 s on 16 vCPUs (AMD EPYC)."]}}